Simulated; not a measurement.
{"formula": "FePd5Al2", "space_group": "Pbam", "property": "Bader charges", "method": {"name": "r²SCAN, with Bader's analysis of the density", "program": "our DFT code", "known_error": "In our tests on over 100 crystals, our DFT code's and VASP's mean charges of an element differed by 0.01 e in the median, and by about 0.3 e at most, in perchlorates, where our DFT code's match a calculation with all the electrons."}, "notes": ["Sites are numbered by element in the order of the structure's list, and are given only where an element's atoms differ by 0.05 e or more.", "A Bader charge is not an oxidation state: in a salt it's usually smaller, and in an alloy it also counts how the atoms share the space.", "Our own script averages the atoms' charges, and gives any maximum of the density on a bond between two like atoms of a non-metal or metalloid to those atoms.", "Electrons between the atoms, as in an electride, count as an atom's unless the density has a maximum there.", "The remaining notes are on the crystal's structure and ground state.", "r²SCAN puts the magnetic metals Cr, Fe and Co too low in energy beside many of their compounds, so one that has been made can seem unstable, most of all where that element is among its competing phases.", "r²SCAN can give a metal moments that are too large, or that the real one lacks, and can choose the wrong order."], "values": {"mean_charges_e": {"Fe": 0.72, "Pd": -0.85, "Al": 1.78}, "charges_of_unlike_sites_e": {"Pd1": -0.88, "Pd2": -0.81, "Pd3": -0.88}, "mean_basin_volumes_Å3": {"Fe": 10.5, "Pd": 18.0, "Al": 6.9}}, "structure": {"cell": {"a": 5.38, "b": 10.604, "c": 4.001}, "sites": [["Fe", "2a", 0, 0, 0], ["Pd", "2c", 0, 0.5, 0], ["Pd", "4g", 0.0806, 0.2366, 0], ["Pd", "4h", 0.1976, 0.8897, 0.5], ["Al", "4h", 0.1802, 0.6382, 0.5]], "relaxed_in": "r²SCAN", "starting_structure": "a calculated one from the Alexandria database"}, "ground_state": {"method": "r²SCAN", "program": "our DFT code", "energy_above_hull_meV_per_atom": 46, "magnetic_order": "ferromagnetic"}, "run_times": {"this_property": ["Our DFT code, r²SCAN single point with Bader charges (16 atoms, 384 k-points, spin-polarised): 78 s on 16 vCPUs (Intel Xeon)."]}}